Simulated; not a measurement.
{"formula": "Ba2Te3", "space_group": "P-1", "property": "band gap", "method": {"name": "HSE06, without phonons or spin–orbit coupling, but for the values that name the coupling", "program": "dft", "known_error": "In our tests on 150 semiconductors to which it gave 1 to 4 eV, HSE06 missed the measured gap by 0.3 eV on average, and was up to about 1 eV too narrow in ionic ones."}, "notes": ["The change that spin–orbit coupling makes to the gap is from HSE06 made self-consistent with it.", "Coordinates of k are in the reciprocal axes of the conventional cell."], "structure": {"cell": {"a": 5.289, "b": 5.881, "c": 7.133, "alpha": 84.03, "beta": 78.66, "gamma": 73.53}, "sites": [["Ba", "2i", 0.3325, 0.2874, 0.2334], ["Te", "1a", 0, 0, 0], ["Te", "2i", 0.3014, 0.3077, 0.7226]], "relaxed_in": "r²SCAN+rVV10", "starting_structure": "a calculated one from the Alexandria database"}, "values": {"band_gap_eV": 1.45, "gap_type": "direct", "valence_top_at": "zone-boundary point k = (0.5, 0, 0)", "conduction_bottom_at": "zone-boundary point k = (0.5, 0, 0)", "least_direct_gap_eV": 1.45, "band_gap_with_spin_orbit_eV": 1.41, "least_direct_gap_with_spin_orbit_eV": 1.41}, "ground_state": {"method": "r²SCAN+rVV10", "program": "dft", "energy_above_hull_meV_per_atom": 72, "band_gap_eV": 1.06, "band_gap_with_spin_orbit_eV": 1.03, "magnetic_order": "none"}, "run_times": {"this_property": ["HSE06 single point with band energies, 2 runs (5 atoms): 10 s (24 k-points, bands at 1 k-point) and 25 s (72 k-points, bands at 6 k-points) on 16 vCPUs (AMD EPYC).", "HSE06+SOC single point with band energies (5 atoms, 24 k-points, bands at 1 k-point): 52 s on 16 vCPUs (AMD EPYC).", "Together these used 23 vCPU-minutes."]}}